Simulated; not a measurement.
{"formula": "K2BeTe2", "space_group": "Ibam", "property": "electric field gradients and quadrupole couplings", "method": {"name": "r²SCAN+rVV10", "program": "dft", "known_error": "In our tests on 74 crystals, 83 quadrupole couplings of various elements lay typically 10% from the measured ones, and within 25% four times in five, though small ones can be far off."}, "notes": ["The gradients are for atoms at rest. Vzz is the tensor's principal value of largest size. A coupling is the size of eQVzz/h, for the isotope's tabulated quadrupole moment Q (Stone, IAEA, INDC(NDS)-0833, 2021).", "Spin–orbit coupling is left out, which can move the gradients at and beside Te. In our tests it moved some heavy elements' by next to nothing, and Bi's in Bi₂Se₃ by over half.", "The remaining notes are on the crystal's structure and ground state.", "The gap in r²SCAN+rVV10 is typically 20 to 30% too narrow, by our tests.", "With spin–orbit coupling a gap in r²SCAN+rVV10 is usually too narrow, so it needn't be nearer the real one than the gap without."], "caution": "Some of these results are doubtful; see the notes after them.", "values": {"sites": {"K": {"Vzz_1e21_V_per_m2": -0.91, "asymmetry": 0.89, "Vzz_axis": "towards a neighbouring Te", "isotope": "39K", "quadrupole_coupling_size_MHz": 1.32, "highest_NQR_line_MHz": 0.742}, "Be": {"Vzz_1e21_V_per_m2": 0.025, "asymmetry": 0.5, "isotope": "9Be", "quadrupole_coupling_size_MHz": 0.032, "highest_NQR_line_MHz": 0.017}, "Te": {"Vzz_1e21_V_per_m2": -17.6, "asymmetry": 0.17}}}, "structure": {"cell": {"a": 7.119, "b": 13.76, "c": 6.598}, "sites": [["K", "8j", 0.1781, 0.3574, 0], ["Be", "4a", 0, 0, 0.25], ["Te", "8j", 0.1811, 0.1011, 0]], "relaxed_in": "r²SCAN+rVV10", "starting_structure": "a calculated one, made by putting other elements into a structure from the Materials Project or the Crystallography Open Database and relaxing it with the learned potential PET-OMat"}, "ground_state": {"method": "r²SCAN+rVV10", "program": "dft", "energy_above_hull_meV_per_atom": 0, "magnetic_order": "none"}, "notes_on_the_results": {"notes": ["Where the asymmetry is near 1, Vzz's sign and axis say little."]}, "run_times": {"this_property": ["r²SCAN+rVV10 single point with electric field gradients (10 atoms, 128 k-points): 24 s on 4 vCPUs (Intel Xeon)."]}}